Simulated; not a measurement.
{"formula": "Si2ON2", "space_group": "Cmc2_1", "property": "a dopant's or impurity's charge states, levels and formation energy", "of": {"defect": "interstitial Ar"}, "series": ["Guests between the atoms in Si2ON2 (Cmc2_1)", "Ar between the atoms in different crystals"], "results": {"r²SCAN": {"method": {"name": "r²SCAN supercell at one k-point, searched from several starting structures in PBEsol, corrected for its size, and set against HSE06's band edges, with the energies of the states that are stable or nearly so from a larger supercell of 160 atoms", "program": "VASP 6.6.1 for the supercells and the alignment of the band edges, and our DFT code for the host's permittivities, gap in HSE06 and competing phases, with our own scripts for the search, the relaxations and the size correction", "known_error": "As it's run here, against 10 measured levels of interstitials (all in Si or Ge), this method was 0.08 eV off on average, or 7% of the gap (18% at worst), where guessing mid-gap is 27% off. Any that it didn't find in the gap (2) count as at its edge. That passed our mark. The tests of the method as it's run here weren't blind: the calculation, and our rules for which values count, were refined after results on those cases had been seen, though nothing was fitted to them. Formation energies were checked only for 8 interstitial 3d metals in Si, and were 0.43 eV (16%) from measured ones on average, and mostly too low.", "formation_energies": "They are VASP's, all shifted by under 0.01 eV, which is our DFT code's difference from it on single points at a charge of 0, each with its own elements. That is because VASP's PAW files here are lighter."}, "values": {"host_band_gap_in_HSE06_eV": 6.62, "stable_charges": [0], "further_charges_may_be_stable": true, "transition_levels": [], "formation_energy_with_fermi_level_at_valence_band_top_eV": {"0": 2.44}, "formation_energy_with_fermi_level_in_mid_gap_eV": 2.44, "growth_for_these_energies": {"favours_the_defect": "most", "chemical_potentials_from_elements_at_0_K_eV": {"Ar": 0.0}, "in_equilibrium_with": ["elemental Ar"]}}, "bader_charges": {"method": "Bader's partition of r²SCAN's density in our DFT code, on VASP's structures and spins, in units of e. They are usually much smaller than formal charges.", "by_the_cell's_charge": {"0": {"guest": -0.05, "nearest_neighbours": [{"element": "Si", "count": 4, "mean_charge": 3.26, "in_the_perfect_crystal": 3.26}, {"element": "O", "count": 3, "mean_charge": -1.7, "in_the_perfect_crystal": -1.7}, {"element": "N", "count": 6, "mean_charge": -2.41, "in_the_perfect_crystal": -2.41}]}, "−2": {"guest": -0.06, "nearest_neighbours": [{"element": "Si", "count": 4, "mean_charge": 3.26, "in_the_perfect_crystal": 3.26}, {"element": "O", "count": 3, "mean_charge": -1.7, "in_the_perfect_crystal": -1.7}, {"element": "N", "count": 6, "mean_charge": -2.42, "in_the_perfect_crystal": -2.41}]}}}, "second_code": {"method": "Our DFT code repeated the stable states in r²SCAN as single points on VASP's structures and spins, with its own PAW files and its own energies of the elements. It then searched each for a lower electronic state, with the spin free and the atoms held. The structures, the band edges, any change in a larger supercell and any hydrogen-like estimate are taken from the first calculation, so those aren't checked.", "formation_energy_from_the_elements_in_mid_gap": {"VASP_eV": 2.43, "dft_eV": 2.44, "difference_as_percent": 0.1}, "search_by_charge": {"0": "It found no state more than 0.05 eV lower.", "−2": "It found no state more than 0.05 eV lower."}}}, "HSE06": {"method": {"name": "HSE06 supercell at one k-point, with the atoms relaxed from where r²SCAN left them after a search in PBEsol, and corrected for its size, with r²SCAN's changes of energy in a larger supercell of 160 atoms", "program": "Our DFT code, after the semilocal runs in VASP 6.6.1, with our own scripts for the search, the relaxations and the size correction", "known_error": "As it's run here, against 9 measured levels of interstitials (all in Si or Ge), this method was 0.13 eV off on average, or 12% of the gap (28% at worst), where guessing mid-gap is 26% off. Any that it didn't find in the gap (2) count as at its edge. That missed our pass mark, since it lacked over a fifth of the levels. It gave no value for 1 more. The tests of the method as it's run here weren't blind: the calculation, and our rules for which values count, were refined after results on those cases had been seen, though nothing was fitted to them."}, "values": {"host_band_gap_eV": 6.6, "stable_charges": null, "transition_levels": [{"charges": "0/-2", "above_valence_band_eV": null, "below_conduction_band_eV": null}]}}, "DD-RSH-CAM": {"method": {"name": "DD-RSH-CAM supercell at one k-point, with the atoms relaxed from where r²SCAN left them after a search in PBEsol, and corrected for its size, with r²SCAN's changes of energy in a larger supercell of 160 atoms", "program": "Our DFT code, after the semilocal runs in VASP 6.6.1, with our own scripts for the search, the relaxations and the size correction", "known_error": "As it's run here, against 9 measured levels of interstitials (all in Si or Ge), this method was 0.23 eV off on average, or 20% of the gap (54% at worst), and mostly too high, where guessing mid-gap is 26% off. Any that it didn't find in the gap (2) count as at its edge. That missed our pass mark, since it lacked over a fifth of the levels. It gave no value for 1 more. The tests of the method as it's run here weren't blind: the calculation, and our rules for which values count, were refined after results on those cases had been seen, though nothing was fitted to them."}, "values": {"host_band_gap_eV": 8.13, "stable_charges": null, "transition_levels": [{"charges": "0/-2", "above_valence_band_eV": null, "below_conduction_band_eV": null}]}}}, "agreement": "This defect has settled charges or levels only in r²SCAN, so no other functional confirms them.", "formation_energy_from_the_elements_in_mid_gap": {"about": "The guest comes from its element at 0 K, and any atom that it replaces returns to its own, so no compound limits their chemical potentials. The Fermi level is in the middle of HSE06's gap, and each method has its own lowest charge there. The elements have r²SCAN's structures and magnetic orders in each method, but for weak moments and moves worth under 0.05 eV, and any change that r²SCAN found in a larger supercell is added in each. Unless it's noted otherwise, the r²SCAN and rev-vdW-DF2 values are VASP's, shifted by our DFT code's difference from it on single points in r²SCAN. The HSE06 value comes from the same code and supercells as its levels, with no dispersion forces. The rev-vdW-DF2 value comes from single points in VASP on r²SCAN's structures and spins, at each charge within 0.5 eV of the lowest in r²SCAN. HSE06's and rev-vdW-DF2's formation energies haven't been checked against measurements.", "r²SCAN": {"program": "VASP, shifted towards our DFT code", "charge": 0, "energy_eV": 2.44}, "HSE06": {"program": "our DFT code", "charge": 0, "energy_eV": 2.63, "by_charge_with_fermi_level_at_valence_band_top_eV": {"0": 2.63}}, "rev-vdW-DF2": {"program": "VASP, shifted towards our DFT code", "charge": 0, "energy_eV": 2.27}, "agreement": {"on_the_sign": "they agree", "spread_eV": 0.36, "spread_as_percent_of_the_mean_size": 15}}, "explaining_quantities": {"about": "These are for the first supercell, and the charges that came out stable, except those whose energy is only an estimate. Each functional relaxes from the last one's structure, and stops once it's predicted to gain under 8 meV more (16 in r²SCAN, after its first step), so distances may be a few hundredths of an Å off its own minimum, or still the last one's. One k-point can split bonds that should be equal, by as much as 6% for a soft centre in a narrow gap, and so a splitting of that size doesn't show a real distortion. A guest's move off its site may be false too. Orbitals are Kohn–Sham ones at the supercell's one k-point, which misses the band edges, and count from that functional's own valence-band top with no correction for the cell's charge, so they aren't transition levels. The nearest atoms needn't all be bonded.", "host_band_edges_on_r²SCAN's_structure_with_the_mean_potentials_aligned": {"r²SCAN": {"valence_band_top_eV": 0.0, "conduction_band_bottom_eV": 5.63}, "HSE06": {"valence_band_top_eV": -0.72, "conduction_band_bottom_eV": 5.9}}, "host_static_permittivity_in_r²SCAN_principal_values": [5.4, 6.1, 6.5], "r²SCAN": {"moments_and_shares": "within VASP's atomic spheres", "by_charge": {"0": {"no_atom_moved_in_this_functional": true, "nearest_atoms_Å": {"O": [2.56, 2.61, 2.91], "N": [2.73, 2.73, 2.9, 2.9, 2.95, 2.95], "Si": [2.89, 2.89, 3.02]}, "largest_move_of_a_host_atom_Å": 0.35, "the_cell's_moment_μB": 0, "highest_filled_orbital": {"eV": -0.05, "percent_on_the_guest": 1}, "lowest_empty_orbital": {"eV": 6.15, "percent_on_the_guest": 1}}, "-2": {"is_settled": false, "nearest_atoms_Å": {"O": [2.53, 2.6, 2.89], "N": [2.74, 2.74, 2.89, 2.89, 2.91, 2.92], "Si": [2.89, 2.89, 3.01]}, "largest_move_of_a_host_atom_Å": 1.26, "the_cell's_moment_μB": 0, "highest_filled_orbital": {"eV": 2.29, "percent_on_the_guest": 0}, "lowest_empty_orbital": {"eV": 5.53, "percent_on_the_guest": 0}}}}, "HSE06": {"moments_and_shares": "Hirshfeld's and Voronoi's, in our DFT code", "by_charge": {"0": {"is_settled": false, "nearest_atoms_Å": {"O": [2.53, 2.6, 2.92], "N": [2.73, 2.73, 2.9, 2.89, 2.95, 2.95], "Si": [2.89, 2.89, 3.01]}, "largest_move_of_a_host_atom_Å": 0.33, "the_cell's_moment_μB": 0, "highest_filled_orbital": {"eV": -0.09, "percent_on_the_guest": 1}, "lowest_empty_orbital": {"eV": 7.12, "percent_on_the_guest": 1}}, "-2": {"is_settled": false, "nearest_atoms_Å": {"O": [2.54, 2.61, 2.89], "N": [2.74, 2.74, 2.89, 2.89, 2.92, 2.92], "Si": [2.88, 2.88, 3.01]}, "largest_move_of_a_host_atom_Å": 1.24, "the_cell's_moment_μB": 0, "highest_filled_orbital": {"eV": 2.49, "percent_on_the_guest": 0}, "lowest_empty_orbital": {"eV": 6.52, "percent_on_the_guest": 0}}}}, "DD-RSH-CAM": {"moments_and_shares": "Hirshfeld's and Voronoi's, in our DFT code", "by_charge": {"0": {"is_settled": false, "nearest_atoms_Å": {"O": [2.55, 2.61, 2.91], "N": [2.74, 2.74, 2.88, 2.88, 2.93, 2.93], "Si": [2.89, 2.89, 3.02]}, "largest_move_of_a_host_atom_Å": 0.27, "the_cell's_moment_μB": 0, "highest_filled_orbital": {"eV": -0.12, "percent_on_the_guest": 1}, "lowest_empty_orbital": {"eV": 8.69, "percent_on_the_guest": 1}}, "-2": {"is_settled": false, "nearest_atoms_Å": {"O": [2.55, 2.62, 2.86], "N": [2.74, 2.74, 2.88, 2.88, 2.91, 2.91], "Si": [2.88, 2.88, 3.03]}, "largest_move_of_a_host_atom_Å": 1.22, "the_cell's_moment_μB": 0, "highest_filled_orbital": {"eV": 2.89, "percent_on_the_guest": 0}, "lowest_empty_orbital": {"eV": 8.24, "percent_on_the_guest": 0}}}}}, "structure": {"host": {"relaxed_in": "r²SCAN", "relaxed_by": "our DFT code", "cell": {"a": 8.885, "b": 5.501, "c": 4.856}, "sites": [["Si", "8b", 0.1768, 0.1507, 0], ["O", "4a", 0, 0.2111, 0.0515], ["N", "8b", 0.2182, 0.1241, 0.6551]], "starting_structure": "a measured one from the Crystallography Open Database"}, "defect_in_r²SCAN": {"supercell_vectors_Å": [[8.885, -5.501, 0.0], [-8.885, -5.501, 0.0], [0.0, -5.501, -9.712]], "the_16_nearest_atoms_from_the_guest_by_charge_Å": {"0": [["O", 0.0, -2.53, 0.4], ["O", 0.0, 1.09, -2.37], ["N", 2.08, 1.53, 0.88], ["N", -2.08, 1.53, 0.88], ["Si", 2.88, 0.23, 0.08], ["Si", -2.88, 0.23, 0.08], ["N", 2.46, -1.27, 0.83], ["N", -2.47, -1.27, 0.83], ["O", 0.0, 1.07, 2.7], ["N", 2.48, 0.11, -1.6], ["N", -2.48, 0.11, -1.6], ["Si", 1.59, -2.57, 0.1], ["Si", -1.6, -2.57, 0.1], ["Si", 1.6, 1.36, -2.4], ["Si", -1.6, 1.36, -2.4], ["O", 0.0, 3.2, 0.33]], "-2, not settled": [["O", 0.0, -2.5, 0.43], ["O", 0.0, 1.23, -2.29], ["N", 2.07, 1.55, 0.91], ["N", -2.07, 1.56, 0.91], ["Si", -2.87, 0.27, 0.11], ["Si", 2.87, 0.26, 0.11], ["N", -2.46, -1.24, 0.88], ["O", 0.0, 1.06, 2.69], ["N", 2.46, -1.24, 0.87], ["N", 2.45, 0.14, -1.56], ["N", -2.46, 0.14, -1.56], ["Si", -1.6, -2.54, 0.14], ["Si", 1.6, -2.55, 0.14], ["Si", 1.61, 1.41, -2.36], ["Si", -1.61, 1.42, -2.36], ["O", 0.0, 3.22, 0.29]]}}}, "notes": {"on all the methods": ["Where this defect is negative, the Ar atom itself probably stays neutral, and the carriers lie mostly on the host's atoms, so those levels aren't Ar's own. It wasn't tested whether the same distortion would hold them without the Ar, and no barrier to it was calculated.", "Charges from +2 to −4 were calculated, in a supercell of 80 atoms whose images lie 10.4 Å apart. There, at one mean-value k-point, away from Γ, VASP relaxed 85 defect structures with PBEsol, and then, with r²SCAN, the best at each charge that the defect held. A relaxation stops, often at its first step in the second functional, once it is predicted to gain under 4 meV more in the first or 8 meV in the second (16 after its first step), and that gain is counted. One that runs out of steps may have up to 50 meV left. The size correction (after Kumagai and Oba) uses a static permittivity of 5.4 to 6.5 by axis. Of the structures in PBEsol, 48 began from random places, at charges of 0 and −2, and three of these came to no usable end. An earlier best structure at each such charge was also relaxed further in PBEsol, towards a tolerance of 0.2 meV. Where PBEsol left other forms near the best there, the lowest few were relaxed in r²SCAN too. That stage, with its finds carried to nearby charges, lowered the first supercell's own state by 0.18 eV at −1, 0.26 eV at −2, 0.76 eV at −3 and 0.91 eV at −4. Since the first supercell's size can decide between close structures, two more of them, at a charge of −2, were relaxed in r²SCAN in a larger one too. No clearly lower state came of that.", "Only its likeliest places and some random ones were calculated, so a lower one may have been missed.", "A guest that takes a host atom's site, and leaves that atom between the others, can count as this defect too, but the search often misses such forms. The values aren't compared with those of the two as separate defects, which may cost less.", "Only the nearest neighbours are listed, so longer bonds may be left out.", "Every value leaves out spin–orbit coupling, which in r²SCAN hardly changes the host's gap.", "The host was relaxed with its symmetry kept. On a coarser k-mesh that both codes took, VASP's gap with the supercell's PAW files differs from our DFT code's in HSE06 by +0.005 eV (+0.1%), and in DD-RSH-CAM by +0.015 eV (+0.2%).", "DD-RSH-CAM's share of exact exchange comes from the electronic permittivity in r²SCAN, and wasn't made self-consistent. Fitted to the screening in the random-phase approximation on r²SCAN's bands, its inverse range is 1.41 Å⁻¹.", "The search can still miss a lower structure. In 91 settled defects of a random sample, twelve further random starting structures at each charge that they held lowered the least energy at some Fermi level by over 0.1 eV in 11, in r²SCAN's first supercell. The median of those falls was 0.4 eV (17% of the gap), and the largest 1.9 eV. Counting unstable charges too, 27 of 424 states fell by over 0.1 eV. This record's search had one more round than was tested there, and how often that still misses a structure wasn't measured.", "At a charge of −1 and −2, the search's last stage replaced its earlier state, for a gain of under 0.5 eV. That earlier state could still be the lower in a larger supercell or a hybrid.", "To scale any error here, 0.1 eV is 1.5% of this crystal's gap in HSE06. The tests and other runs of ours that the methods' notes cite mostly used earlier builds of the programs."], "on r²SCAN": ["Aligned by the mean electrostatic potential, HSE06's valence-band top lies 0.72 eV below r²SCAN's, and its conduction-band bottom 0.27 eV above r²SCAN's, whose gap is 5.63 eV with the supercell's settings. Unless it is said below, a deep level stays put while those edges move, so its depth changes by that edge's shift.", "With r²SCAN, VASP also relaxed the states that are stable or nearly so in a larger supercell, of 160 atoms whose images lie 13.2 Å apart, and corrected them likewise. That changed their energies by −0.03 eV at 0, +0.03 eV at −1, +0.12 eV at −2 and +0.49 eV at −3. The results include those changes, while the structures are the first cell's. Any other charge takes the change of the nearest one that was repeated. Counting from the valence-band top, the first cell alone gave (0/−2) at 5.95 eV. Not all of that is settled.", "At a charge of 0, it has 3 O at 2.56 to 2.91 Å, 6 N at 2.73 to 2.95 Å and 4 Si at 2.89 to 3.03 Å. At a charge of −2, it has 3 O at 2.53 to 2.89 Å, 6 N at 2.74 to 2.92 Å and 4 Si at 2.89 to 3.01 Å, and one O atom has moved 1.3 Å towards it.", "At a charge of −2, but for the move of the conduction-band bottom to HSE06's, electrons are bound hardly more deeply than in the perfect crystal, if at all, and may lie on the host. So that charge isn't counted. Whether a charge more negative than 0 is stable isn't known, since that turns on an energy that this method can't give.", "These numbers aren't settled, and are only for information. With the Fermi level at the valence-band top, the formation energy came out at 9.34 eV at a charge of −1, 14.49 eV at −2, 21.52 eV at −3 and 28.85 eV at −4. Counted from the valence-band top, the runs put the level (0/−2) at 6.03 eV.", "HSE06 often makes so wide a gap too narrow, by a few tenths of an eV or, in the widest, by over 2 eV, so levels may lie further from one edge or both than is given, and one just inside the true gap may be missed. The edges' error also passes into the formation energies of charged states, and of those with a shallow or localised carrier.", "The chemical potentials rest on energies at 0 K in r²SCAN, by our DFT code, of the elements, the host and any competing phases, each relaxed within its symmetry and searched for lower magnetic states in small cells. Those phases were picked from lists of known and predicted crystals by earlier calculations and learned potentials' estimates, so one may have been missed. Unmeasured cells that seem to be only the host with a little of the guest weren't counted.", "Between the charges 0 and −2 this Ar's Bader charge changes by only 0.01 e, so the carriers that make that difference probably lie mostly on the host's atoms."], "on HSE06": ["Our DFT code then relaxed the perfect cell and five of the defect's structures in HSE06, on the same lattice. The perfect cell's atoms hardly moved. The valence-band top and the gap of 6.60 eV are HSE06's by our DFT code for the crystal's own cell, whose atoms were relaxed likewise, but on a k-mesh and with its symmetry kept. That narrowed the gap by 0.02 eV.", "The study in r²SCAN has these doubts. At a charge of −2, but for the move of the conduction-band bottom to HSE06's, electrons are bound hardly more deeply than in the perfect crystal, if at all, and may lie on the host. So that charge isn't counted. Whether a charge more negative than 0 is stable isn't known, since that turns on an energy that this method can't give. The hybrid started only from its structures, so a level beside a charge of −2 isn't settled here either.", "At each structure's end our DFT code searched for a lower electronic state, with the net spin free. The atoms were held in that search, so it can miss a state that is lower only once they have moved. For the states that count it found none more than 0.03 eV lower.", "With r²SCAN, VASP also relaxed the states that are stable or nearly so in a larger supercell, of 160 atoms whose images lie 13.2 Å apart, and corrected them likewise. That changed their energies by −0.03 eV at 0, +0.03 eV at −1, +0.12 eV at −2 and +0.49 eV at −3. HSE06 wasn't run in that cell, and its energies at those charges are given the same changes. Any other charge takes the change of the nearest one that was repeated.", "As the Fermi level rises through the gap, the defect's charge seems to go from 0 to −2. (0/−2) isn't settled, and came out 5.99 eV above the valence-band top and 0.61 eV below the conduction-band bottom. It takes more than one electron at once (negative U), and there the charge −1 lies 0.97 eV higher. No positive state was found to be stable in the gap.", "Counting from the valence-band top, the study from r²SCAN's energies, in HSE06's gap of 6.62 eV on r²SCAN's structure, has (0/−2) at 6.03 eV. Not all of that study's levels are settled.", "At a charge of 0, it has 3 O at 2.53 to 2.92 Å, 6 N at 2.73 to 2.95 Å and 4 Si at 2.89 to 3.01 Å. At a charge of −2, it has 3 O at 2.54 to 2.89 Å, 6 N at 2.74 to 2.92 Å and 4 Si at 2.88 to 3.02 Å, and one O atom has moved 1.2 Å towards it.", "The defect's own relaxation in HSE06 gained 0.01 eV at 0, 0.01 eV at −1, 0.02 eV at −2, 0.01 eV at −3 and 0.02 eV at −4.", "HSE06 often makes so wide a gap too narrow, by a few tenths of an eV or, in the widest, by over 2 eV, so levels may lie further from one edge or both than is given, and one just inside the true gap may be missed."], "on DD-RSH-CAM": ["Our DFT code then relaxed the perfect cell and five of the defect's structures in DD-RSH-CAM, on the same lattice. The perfect cell's atoms moved by up to 0.09 Å, which gained 0.27 eV, and the defect's structures were given the same moves beforehand. The valence-band top and the gap of 8.13 eV are DD-RSH-CAM's by our DFT code for the crystal's own cell, whose atoms were relaxed likewise, but on a k-mesh and with its symmetry kept. That narrowed the gap by 0.09 eV. DD-RSH-CAM's share of exact exchange falls from 100% at short range to 31% at long range, which is the inverse of the crystal's electronic permittivity, and is half way between at 0.3 Å.", "The study in r²SCAN has these doubts. At a charge of −2, but for the move of the conduction-band bottom to HSE06's, electrons are bound hardly more deeply than in the perfect crystal, if at all, and may lie on the host. So that charge isn't counted. Whether a charge more negative than 0 is stable isn't known, since that turns on an energy that this method can't give. The hybrid started only from its structures, so a level beside a charge of −2 isn't settled here either.", "At each structure's end our DFT code searched for a lower electronic state, with the net spin free. The atoms were held in that search, so it can miss a state that is lower only once they have moved. For the states that count it found none more than 0.03 eV lower.", "With r²SCAN, VASP also relaxed the states that are stable or nearly so in a larger supercell, of 160 atoms whose images lie 13.2 Å apart, and corrected them likewise. That changed their energies by −0.03 eV at 0, +0.03 eV at −1, +0.12 eV at −2 and +0.49 eV at −3. DD-RSH-CAM wasn't run in that cell, and its energies at those charges are given the same changes. Any other charge takes the change of the nearest one that was repeated.", "As the Fermi level rises through the gap, the defect's charge seems to go from 0 to −2. (0/−2) isn't settled, and came out 7.28 eV above the valence-band top and 0.85 eV below the conduction-band bottom. It takes more than one electron at once (negative U), and there the charge −1 lies 0.99 eV higher. No positive state was found to be stable in the gap.", "Counting from the valence-band top, the study from r²SCAN's energies, in HSE06's gap of 6.6 eV, has (0/−2) at 6.03 eV. That puts (0/−2) 0.59 eV below HSE06's conduction-band bottom. Not all of that study's levels are settled.", "At a charge of 0, it has 3 O at 2.55 to 2.91 Å, 6 N at 2.74 to 2.93 Å and 4 Si at 2.89 to 3.02 Å. At a charge of −2, it has 3 O at 2.55 to 2.86 Å, 6 N at 2.74 to 2.91 Å and 4 Si at 2.88 to 3.03 Å, and one O atom has moved 1.2 Å towards it.", "At a charge of −4 it can rearrange, but the best such structure that was found misses being stable by 0.36 eV where it comes nearest: it has 3 O at 2.54 to 2.66 Å, 6 N at 2.84 to 2.90 Å and 4 Si at 2.91 to 2.99 Å, and one O atom has moved 1.7 Å off its site.", "The defect's own relaxation in DD-RSH-CAM gained 0.07 eV at 0, 0.09 eV at −1, 0.15 eV at −2, 0.20 eV at −3 and 0.27 eV at −4.", "In our tests on oxides of Zn, Cd or main-group metals, DD-RSH-CAM's gap was usually wider than the measured one, in nine of them by 0.7 eV on average. So this gap may be too wide, and levels may lie nearer one edge or both than is given."]}, "run_times": ["HSE06 single point, with a search for lower states, in our DFT code (80 atoms): 199 s on 8 vCPUs (AMD EPYC).", "HSE06 relaxation, with a search for lower states, in our DFT code, 5 runs (80 to 81 atoms): 94 to 1,304 s each on 8 vCPUs (AMD EPYC, Intel Xeon).", "HSE06 band edges of the host in our DFT code (10 atoms): 11 s on 16 vCPUs (AMD EPYC).", "HSE06 relaxation of the host's own cell in our DFT code (10 atoms): 100 s on 8 vCPUs (Intel Xeon).", "HSE06 band edges of the host in our DFT code (10 atoms): 27 s on 8 vCPUs (Intel Xeon).", "HSE06 relaxation, with a search for lower states, in our DFT code (81 atoms): 12 s on one H200.", "DD-RSH-CAM single point, with a search for lower states, in our DFT code (80 atoms): 254 s on 8 vCPUs (AMD EPYC).", "DD-RSH-CAM relaxation, with a search for lower states, in our DFT code, 5 runs (80 to 81 atoms): 207 to 3,105 s each on 8 vCPUs (AMD EPYC, Intel Xeon).", "DD-RSH-CAM band edges of the host in our DFT code (10 atoms): 16 s on 16 vCPUs (AMD EPYC).", "DD-RSH-CAM relaxation of the host's own cell in our DFT code (10 atoms): 52 s on 8 vCPUs (AMD EPYC).", "DD-RSH-CAM band edges of the host in our DFT code (10 atoms): 79 s on 8 vCPUs (Intel Xeon).", "DD-RSH-CAM relaxation, with a search for lower states, in our DFT code (81 atoms): 20 s on one H200.", "HSE06 single point of a reference in our DFT code (1 atoms): 6 s on 8 vCPUs (AMD EPYC).", "r²SCAN single point, with a search for lower states, in our DFT code, 3 runs (80 to 81 atoms): 37 to 103 s each on 8 vCPUs (AMD EPYC, Intel Xeon).", "r²SCAN single point of a reference in our DFT code (1 atoms): 6 s on 8 vCPUs (Intel Xeon)."]}